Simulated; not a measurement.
{"formula": "Ta4ZnB", "space_group": "P4/mcc", "property": "optical response and colour of a metal", "method": {"name": "r²SCAN", "program": "dft", "known_error": "In our tests on 21 metals, its reflectance near 633 nm missed the measured one by 4 percentage points in the median, but by 19 to 28 in copper, TiN and AuAl₂, and in an earlier test by 38 in VN."}, "notes": ["The spectrum is that of independent particles, without local fields or spin–orbit coupling. The free electrons' damping isn't calculated, but taken as 0.1 eV. The transitions between bands are smeared by 0.1 eV, and their lifetimes, which would smooth peaks and dips, are left out.", "A reflectance is a flat surface's at normal incidence, and the colour is that of its mirror reflection in daylight. They and ε are means over polarisations. The film is free-standing and has that mean ε, and the sunlight is AM1.5G. The sphere is far smaller than the wavelength, and a value for a range is a mean over photon energy.", "The lowest plasmon is taken as the first energy at which ε₁ rises through zero with an ε₂ under 2, or under 5 if that zero is sharp. The strongest peak of energy loss can lie far higher. Over 8 eV ε₁ often grazes zero, so the plasmon can be many eV wide, and another zero could have counted. Its energy hasn't been tested against measurement."], "values": {"unscreened_plasma_energy_of_free_electrons_eV": 3.48, "least_unscreened_plasma_energy_over_polarisations_eV": 2.75, "polarisation_of_plasmon_and_onset": "along c", "lowest_plasmon_eV": 21.23, "interband_onset_eV": null, "reflectance_percent": {"450 nm": 52, "550 nm": 54, "633 nm": 55, "650 nm": 55}, "permittivity_at_633_nm": {"ε1": 4.8, "ε2": 24}, "interband_ε2": {"0.5 eV": 48, "0.75 eV": 37, "1 eV": 35, "1.25 eV": 35, "1.5 eV": 30, "2 eV": 24, "3 eV": 17, "5 eV": 10}, "colour_CIELAB": {"L*": 79, "a*": 1, "b*": 3, "C*": 3}, "sunlight_absorbed_by_an_opaque_piece_percent": 43, "daylight_through_a_10_nm_film_percent": 20, "width_of_hyperbolic_range_eV": 0.0, "absorption_of_a_small_sphere_in_water_um2_per_um3": {"400 to 700 nm": 13, "700 to 1350 nm": 4.2}, "mean_interband_ε2_from_800_to_2500_nm": 36}, "structure": {"cell": {"a": 6.029, "c": 4.967}, "sites": [["Ta", "8m", 0.1816, 0.3613, 0], ["Zn", "2a", 0, 0, 0.25], ["B", "2c", 0.5, 0.5, 0.25]], "relaxed_in": "r²SCAN", "starting_structure": "a calculated one from the Alexandria database"}, "ground_state": {"method": "r²SCAN", "program": "dft", "energy_above_hull_meV_per_atom": 10, "magnetic_order": "none"}, "notes_on_the_results": {"notes": ["The free electrons' plasma energy is 3.48 eV (2.7 across c and 4.6 along c). The plasmon is given for light polarised along c, where the crystal conducts best. That polarisation's ε₁ first rises through zero at 1.13 eV, but with an ε₂ of 40 that is too damped to count as a plasmon. The lowest zero that is sharp, or has little loss, is the plasmon at 21.23 eV.", "For light polarised along c, the ε₂ of the transitions between bands is already over 1 at 0.3 eV, the lowest energy that is looked at, so no onset is given. A clear window, in which it stays under 1 just above the plasmon, is looked for only where the plasmon lies under 5 eV.", "At 633 nm, by axis, ε is 9.1 + 26i across c and −3.8 + 19i along c. Depending on the polarisation, it reflects 54% across c and 57% along c, a contrast of 3 points.", "The absorption of a small sphere of it in water has no strong, clear peak between 0.5 and 5 eV, but rises to 45 μm² per μm³ by 5 eV. The sphere's plasmon needs ε₁ near −3.5 and a small ε₂.", "From 1.33 eV to 2.48 eV, ε₁ is negative for one polarisation and positive for another, and that is the widest of several such stretches. But to count as hyperbolic it has to be larger in size than ε₂ in both, and no such range is 0.05 eV wide. Within that stretch it comes nearest at 1.68 eV, where ε is 9.4 + 26i across c and −9.7 + 22i along c."]}, "run_times": {"this_property": ["r²SCAN single point with independent-particle optics (12 atoms, 300 k-points, 96 empty bands, k·p interpolation between the k-points): 34 min on 4 vCPUs (AMD EPYC)."]}}